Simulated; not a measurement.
{"formula": "HfAgSi", "space_group": "P-6m2", "property": "electric field gradients and quadrupole couplings", "method": {"name": "r²SCAN", "program": "dft", "known_error": "In our tests on 74 crystals, 83 quadrupole couplings of various elements lay typically 10% from the measured ones, and within 25% four times in five, though small ones can be far off."}, "notes": ["The gradients are for atoms at rest. Vzz is the tensor's principal value of largest size. A coupling is the size of eQVzz/h, for the isotope's tabulated quadrupole moment Q (Stone, IAEA, INDC(NDS)-0833, 2021).", "Spin–orbit coupling is left out, which can move the gradients at and beside Hf. In our tests it moved some heavy elements' by next to nothing, and Bi's in Bi₂Se₃ by over half."], "caution": "Some of these results are doubtful; see the notes after them.", "structure": {"cell": {"a": 4.332, "c": 3.144}, "sites": [["Hf", "1a", 0, 0, 0], ["Ag", "1d", "1/3", "2/3", 0.5], ["Si", "1f", "2/3", "1/3", 0.5]], "relaxed_in": "r²SCAN", "starting_structure": "a guess, made by putting other elements into a known structure and scaling its cell"}, "values": {"sites": {"Hf": {"Vzz_1e21_V_per_m2": -19.6, "asymmetry": 0.0, "Vzz_axis": "along c (towards a neighbouring Hf)", "isotope": "177Hf", "quadrupole_coupling_size_MHz": 1598, "highest_NQR_line_MHz": 342}, "Ag": {"Vzz_1e21_V_per_m2": 0.07, "asymmetry": 0.0}, "Si": {"Vzz_1e21_V_per_m2": 2.98, "asymmetry": 0.0}}}, "ground_state": {"method": "r²SCAN", "program": "dft", "energy_above_hull_meV_per_atom": 350, "magnetic_order": "none"}, "notes_on_the_results": {"notes": ["At Ag and Si, a coarser mesh of k-points may change the gradient by up to a quarter, or by 0.04 × 10²¹ V/m² where it is small.", "The remaining notes are on the crystal's structure and ground state.", "The crystal's relaxation moved far from the starting structure."]}, "run_times": {"this_property": ["r²SCAN single point with electric field gradients (3 atoms, 23,660 k-points): 18 s on 16 vCPUs (AMD EPYC).", "r²SCAN single point with electric field gradients (3 atoms, 9,386 k-points): 30 s on 4 vCPUs (AMD EPYC).", "Together these used 6.8 vCPU-minutes."]}}